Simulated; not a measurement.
{"formula": "Rh5Sb", "space_group": "Cmmm", "property": "Bader charges", "method": {"name": "r²SCAN, with Bader's analysis of the density", "program": "our DFT code", "known_error": "In our tests on over 100 crystals, our DFT code's and VASP's mean charges of an element differed by 0.01 e in the median, and by about 0.3 e at most, in perchlorates, where our DFT code's match a calculation with all the electrons."}, "notes": ["Sites are numbered by element in the order of the structure's list, and are given only where an element's atoms differ by 0.05 e or more.", "A Bader charge is not an oxidation state: in a salt it's usually smaller, and in an alloy it also counts how the atoms share the space.", "Our own script averages the atoms' charges, and gives any maximum of the density on a bond between two like atoms of a non-metal or metalloid to those atoms.", "Electrons between the atoms, as in an electride, count as an atom's unless the density has a maximum there.", "The values leave out spin–orbit coupling."], "structure": {"cell": {"a": 3.901, "b": 11.52, "c": 3.908}, "sites": [["Rh", "2a", 0, 0, 0], ["Rh", "4i", 0, 0.329, 0], ["Rh", "4j", 0, 0.1671, 0.5], ["Sb", "2c", 0.5, 0, 0.5]], "relaxed_in": "r²SCAN", "starting_structure": "a calculated one from the Alexandria database"}, "values": {"mean_charges_e": {"Rh": -0.14, "Sb": 0.72}, "charges_of_unlike_sites_e": {"Rh1": -0.23, "Rh2": -0.13, "Rh3": -0.12}, "mean_basin_volumes_Å3": {"Rh": 14.5, "Sb": 15.1}}, "ground_state": {"method": "r²SCAN", "program": "our DFT code", "energy_above_hull_meV_per_atom": 56, "magnetic_order": "none"}, "run_times": {"this_property": ["Our DFT code, r²SCAN single point with Bader charges (6 atoms, 972 k-points): 21 s on 4 vCPUs (AMD EPYC)."]}}